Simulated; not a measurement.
{"formula": "Bi10Mo3O24", "space_group": "C2", "property": "point defect", "of": {"defect": "interstitial Bi"}, "method": {"name": "r²SCAN supercell at one k-point, searched from several starting structures in PBEsol, relaxed in VASP, given its energies by single points in our DFT code, corrected for its size, and set against HSE06's band edges", "program": "VASP 6.6.1 for the supercells' structures, with our DFT code for their energies, our DFT code for the band edges and the permittivity, and pydefect 0.10.1 for the correction", "known_error": "This sort of defect wasn't checked systematically, but donors' levels deeper than 0.1 eV were 0.4 eV from measured ones on average, and anion vacancies' 0.6 eV; formation energies were 0.5 eV off for Schottky and Frenkel pairs, nearly all in halides, and a like calculation of neutral oxygen vacancies was 0.8 eV off. All those tests but the oxygen vacancies' had VASP's energies for the supercells, and not our DFT code's. The cells weren't relaxed again in our DFT code, which would usually change the energies only slightly. A capture's relaxation and emission peak are more sensitive to that."}, "notes": ["Charges from +5 to −3 were calculated, in a supercell of 74 atoms whose images lie 10.4 Å apart. There, at one mean-value k-point, away from Γ, VASP relaxed 34 defect structures with PBEsol, and then, with r²SCAN, the best at each charge that the defect held. A relaxation stops, often at its first step in the second functional, once it is predicted to gain under 4 meV more in the first or 8 meV in the second, and that gain is counted. One that runs out of steps may have up to 50 meV left. The size correction (after Kumagai and Oba) uses a static permittivity of 24 to 39 by axis.", "The remaining notes are on the crystal's structure and ground state.", "With spin–orbit coupling a gap in r²SCAN is usually too narrow, so it needn't be nearer the real one than the gap without."], "caution": "The crystal's structure or ground state is in some doubt; see the notes after the results.", "structure": {"cell": {"a": 23.734, "b": 5.658, "c": 8.729, "beta": 95.89}, "sites": [["Bi", "4c", 0.0367, 0.0003, 0.324], ["Bi", "4c", 0.0759, 0.5, 0.5907], ["Bi", "4c", 0.1483, 0.4789, 0.2475], ["Bi", "4c", 0.1929, 0.9182, 0.5458], ["Bi", "4c", 0.2397, 0.4764, 0.8126], ["Mo", "2a", 0, 0.5169, 0], ["Mo", "4c", 0.1265, 0.9575, 0.9251], ["O", "2b", 0, 0.2047, 0.5], ["O", "2b", 0, 0.7186, 0.5], ["O", "4c", 0.0102, 0.3472, 0.8353], ["O", "4c", 0.06, 0.6987, 0.0512], ["O", "4c", 0.0757, 0.892, 0.7666], ["O", "4c", 0.1029, 0.2669, 0.405], ["O", "4c", 0.1086, 0.1364, 0.0813], ["O", "4c", 0.1084, 0.7557, 0.4247], ["O", "4c", 0.171, 0.7153, 0.9892], ["O", "4c", 0.1757, 0.1386, 0.8372], ["O", "4c", 0.1757, 0.5725, 0.6438], ["O", "4c", 0.222, 0.7493, 0.3478], ["O", "4c", 0.2231, 0.2642, 0.313]], "relaxed_in": "r²SCAN", "starting_structure": "a calculated one from the Materials Project"}, "values": {"host_band_gap_eV": 3.82, "stable_charges": [5, 3, 1, -1, -3], "further_charges_may_be_stable": true, "transition_levels": [{"charges": "+5/+3", "above_valence_band_eV": 0.51, "below_conduction_band_eV": 3.3}, {"charges": "+3/+1", "above_valence_band_eV": 2.35, "below_conduction_band_eV": 1.47}, {"charges": "+1/-1", "above_valence_band_eV": 2.71, "below_conduction_band_eV": 1.11}, {"charges": "-1/-3", "above_valence_band_eV": 3.11, "below_conduction_band_eV": 0.71}], "formation_energy_with_fermi_level_at_valence_band_top_eV": {"+5": -4.87, "+4": -4.3, "+3": -3.84, "+2": -1.34, "+1": 0.85, "0": 3.85, "-1": 6.27, "-2": 9.45, "-3": 12.49}, "formation_energy_with_fermi_level_in_mid_gap_eV": 1.88, "growth_for_these_energies": {"favours_the_defect": "most", "chemical_potentials_from_elements_at_0_K_eV": {"Bi": 0.0}, "in_equilibrium_with": ["elemental Bi"]}, "opposite_growth": {"chemical_potentials_from_elements_at_0_K_eV": {"Bi": -1.63}, "in_equilibrium_with": ["O₂ gas at 1000 K and 1 bar", "solid Bi₂MoO₆ from the Materials Project"], "adds_to_formation_energy_eV": 1.63}, "capture_of_a_carrier": {"charge_before": 1, "captures": "hole", "zero_phonon_line_eV": 2.19, "relaxation_energy_eV": 0.66, "mean_phonon_energy_meV": 39, "huang_rhys_factor": null, "classical_barrier_to_nonradiative_capture_eV": 0.88, "emission_peak_if_radiative_eV": 1.53, "emission_width_at_300_K_eV": 0.48}}, "ground_state": {"method": "r²SCAN", "program": "our DFT code", "energy_above_hull_meV_per_atom": 0, "magnetic_order": "none"}, "notes_on_the_results": {"notes": ["Aligned by the mean electrostatic potential, HSE06's valence-band top lies 0.49 eV below r²SCAN's, and its conduction-band bottom 0.30 eV above r²SCAN's, whose gap is 3.03 eV with the supercell's settings. These values leave out spin–orbit coupling, which narrows the ground state's gap by 0.12 eV. Unless it is said below, a deep level stays put while those edges move, so its depth changes by that edge's shift.", "The formation energies and levels are from single points in our DFT code with r²SCAN, at the same k-point, on the structures that VASP relaxed: the perfect cell's and the defect's at charges of +5, +4, +3, +2, +1, 0, −1, −2 and −3. The elements' energies are our DFT code's too, as the chemical potentials are. The structures, the spins, the orbitals that decide which states count and the relaxation that follows a capture are VASP's. So are r²SCAN's own gap and band edges above, and the energy by which the perfect crystal traps a carrier, which therefore compares only roughly with the energies here.", "The level (+5/+3) takes more than one electron at once, but there the charge +4 lies 0.05 eV higher, so near that a negative U isn't shown. The level (+3/+1) takes more than one electron at once (negative U), and there the charge +2 lies 0.16 eV higher. The level (+1/−1) takes more than one electron at once (negative U), and there the charge 0 lies 0.29 eV higher. The level (−1/−3) takes more than one electron at once, but there the charge −2 lies 0.07 eV higher, so near that a negative U isn't shown.", "At a charge of +3, it has 5 O at 2.22 to 2.60 Å, and one O atom has moved 1.2 Å away from it. At a charge of +1, it has 4 O at 2.26 to 2.59 Å, and 2 O atoms have moved 1.2 Å off their sites. At a charge of +5, it has 6 O at 2.10 to 2.18 Å, and one Bi atom has moved 1.2 Å away from it. At a charge of −1, it has 3 O at 2.33 to 2.81 Å, and 3 O atoms have moved 1.1 to 1.3 Å away from it. At a charge of −3, it has 1 Mo at 2.76 Å, 6 O at 2.88 to 3.26 Å and 3 Bi at 2.97 to 3.22 Å, and 2 O atoms have moved 1.5 to 1.7 Å away from it.", "At a charge of +1 the defect can capture a hole from the valence-band top, which frees 2.19 eV. The atoms then move, by 6.9 amu^½ Å in mass-weighted distance, and give 0.66 eV to phonons, so the emission peaks at 1.53 eV. Of that relaxation, 0.24 eV is the correction for the cell's size, mostly for the ions' polarisation beyond it. The motion and its forces are only those within the cell. By the forces that set off that motion, the phonons' mean energy is 39 meV, and so the Huang–Rhys factor is 17. That makes the band 0.38 eV wide at half its height in the cold, and 0.48 eV at 300 K. The two states' parabolas cross 0.88 eV up, which is the classical barrier to capture without light. Any error in HSE06's gap passes into these energies. This capture is at the level (+2/+1), 2.19 eV above the valence-band top and 1.63 eV below the conduction-band bottom. That isn't among the levels above, since the state at a charge of +2 misses being stable by 0.16 eV where it comes nearest. In that state, with one unpaired electron and 55% of the atoms' spin on one Bi, it has 4 O at 2.21 to 2.58 Å, and 2 O atoms have moved 0.9 to 1.0 Å off their sites. Stiff modes rule the phonons' mean energy, and far softer ones the atoms' motion, so that Huang–Rhys factor can't be trusted. The hole is taken from its band's edge, though by this method it first traps itself in this crystal, by 0.48 eV, which would lower the zero-phonon line by as much. In our tests in GaN, this method's emission peaks were 0.15 to 0.9 eV too low.", "At a charge of +5, +3, −1 and −3 at least one starting structure didn't settle, or rearranged the whole cell, and is left out. At a charge of +5 the correction for the cell's size is 2.2 eV. It takes the charge as a point, and hasn't been tested here at so high a charge, so what rests on that state is less sure than usual. At charges of −1, −2 and −3, besides the usual starting structures, two of the structures began with this Bi in the void that it takes at a charge of +1, and two in other voids that were used for the positive charges. In PBEsol and r²SCAN together, no such starting structure gave a clearly lower state that holds its charge. At −3, r²SCAN relaxed more than one structure, and the first was kept unless another lay over 0.05 eV lower, both with and without the size correction. At −3 a second structure is about as low, so which of them the defect takes is uncertain.", "O₂ is taken as no richer than at 1000 K and 1 bar, and all else is at 0 K. With the Fermi level less than 1.28 eV above the valence-band top its energy is below zero, so it would form until it had pushed the Fermi level back.", "The size correction reaches 2.2 eV, so the energy at a charge of +5 and +4 is less sure. By this method, the last hole at a charge of +5 is bound hardly more deeply, if at all, than one that traps itself in the perfect crystal, which gains 0.48 eV with its self-interaction avoided. So it may belong or pass to the host, and that charge may not be stable. By this method, the last electron at a charge of −3 is bound hardly more deeply, if at all, than one that traps itself in the perfect crystal, which gains 0.82 eV with its self-interaction avoided. So it may belong or pass to the host, and that charge may not be stable. Each charge's spin was chosen at a k-point that splits degenerate levels, and in PBEsol unless another came close there, so a higher one may be the true one. Only its likeliest places were calculated, so a lower one may have been missed. Only the nearest neighbours are listed, so longer bonds may be left out. In such a compound of Bi and Mo, HSE06's gap may be too wide as well as too narrow, and the levels' depths err with it. The edges' error also passes into the formation energies of charged states, and of those with a shallow or localised carrier.", "The remaining notes are on the crystal's structure and ground state.", "The ground state's band edges weren't searched for again with spin–orbit coupling, so its gap with that may be too wide.", "Without spin–orbit coupling, a wide gap in r²SCAN of an oxide of Bi is typically within about 10% of the measured edge of absorption."]}, "run_times": {"this_property": ["Our DFT code, r²SCAN single point (37 atoms, 25 k-points): 18 s on 16 vCPUs (AMD EPYC).", "Our DFT code, r²SCAN single point, 10 runs (1 k-point): from 19 s (74 atoms) to 86 s (75 atoms, spin-polarised) on 4 vCPUs (Intel Xeon), summing to 7.6 min.", "Our DFT code, HSE06 single point with band energies (37 atoms, 15 k-points, bands at 4 k-points): 6.4 min on 16 vCPUs (AMD EPYC).", "Our DFT code, r²SCAN single point with band energies (37 atoms, 36 k-points, bands at 4 k-points): 24 s on 16 vCPUs (AMD EPYC).", "Our DFT code, r²SCAN DFPT Γ-point phonons, permittivity and Born charges with their ground state (37 atoms, 25 k-points, further k-points of its own for the field's response): 4.8 min on 16 vCPUs (AMD EPYC).", "Our DFT code, r²SCAN DFPT Γ-point phonons with their ground state (37 atoms, 80 k-points): 26 min on 16 vCPUs (AMD EPYC).", "pydefect, finite-size charge corrections, 45 runs: 2 to 5 s each on 4 vCPUs, summing to 1.8 min.", "Its runs, timed or not, include those on the perfect crystal, and any on an element, but not those behind its hull of competing phases."]}}